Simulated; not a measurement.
{"formula": "TiCrRuGa", "space_group": "F-43m", "property": "optical response and colour of a metal", "method": {"name": "r²SCAN", "program": "dft", "known_error": "In our tests on 21 metals, its reflectance near 633 nm missed the measured one by 4 percentage points in the median, but by 19 to 28 in copper, TiN and AuAl₂, and in an earlier test by 38 in VN."}, "notes": ["The spectrum is that of independent particles, without local fields or spin–orbit coupling. The free electrons' damping isn't calculated, but taken as 0.1 eV. The transitions between bands are smeared by 0.1 eV, and their lifetimes, which would smooth peaks and dips, are left out.", "A reflectance is a flat surface's at normal incidence, and the colour is that of its mirror reflection in daylight. They and ε are means over polarisations. The film is free-standing and has that mean ε, and the sunlight is AM1.5G. The sphere is far smaller than the wavelength, and a value for a range is a mean over photon energy. The dip is the lowest clear local minimum from 390 to 750 nm, and its place is only rough.", "These are the figures of the magnetic order that is given, and can change much with that order. The plasma energy and colour can be far off if the moments are false.", "The remaining notes are on the crystal's structure and ground state.", "r²SCAN can give a metal moments that are too large, or that the real one lacks, and can choose the wrong order."], "caution": "Some of these results are doubtful; see the notes after them.", "values": {"unscreened_plasma_energy_of_free_electrons_eV": null, "lowest_plasmon_eV": null, "interband_onset_eV": null, "reflectance_percent": {"450 nm": 51, "550 nm": 48, "633 nm": 55, "650 nm": 54}, "permittivity_at_633_nm": {"ε1": 16, "ε2": 28}, "dip_in_reflectance": {"wavelength_nm": 530, "reflectance_percent": 48}, "interband_ε2": {"0.5 eV": 6.1, "0.75 eV": 6.1, "1 eV": 6.6, "1.25 eV": 19, "1.5 eV": 27, "2 eV": 28, "3 eV": 33, "5 eV": 9.5}, "colour_CIELAB": {"L*": 76, "a*": 5, "b*": -2, "C*": 5}, "sunlight_absorbed_by_an_opaque_piece_percent": 47, "daylight_through_a_10_nm_film_percent": 19, "absorption_of_a_small_sphere_in_water_um2_per_um3": {"400 to 700 nm": 6.8, "700 to 1350 nm": 1.7}, "mean_interband_ε2_from_800_to_2500_nm": 12}, "structure": {"cell": {"a": 6.089}, "sites": [["Ti", "4a", 0, 0, 0], ["Cr", "4c", 0.25, 0.25, 0.25], ["Ru", "4d", 0.75, 0.75, 0.75], ["Ga", "4b", 0.5, 0.5, 0.5]], "relaxed_in": "r²SCAN", "starting_structure": "a calculated one from the Open Quantum Materials Database"}, "ground_state": {"method": "r²SCAN", "program": "dft", "energy_above_hull_meV_per_atom": 0, "magnetic_order": "ferromagnetic"}, "notes_on_the_results": {"notes": ["In this method it is a semimetal, whose few free carriers depend on how the Fermi level is smeared. Their plasma energy comes out about 0.8 eV, which is too rough to count as a value, and the plasmon gets none either.", "Up to 8 eV, the mean ε₂ of the transitions between bands has local peaks of 31 at 1.7 eV and 34 at 3.1 eV. It is already over 1 at 0.3 eV, the lowest energy that is looked at, so no onset is given.", "The absorption of a small sphere of it in water has no strong, clear peak between 0.5 and 5 eV, but rises to 55 μm² per μm³ by 5 eV. The sphere's plasmon needs ε₁ near −3.5 and a small ε₂."]}, "run_times": {"this_property": ["r²SCAN single point with independent-particle optics (4 atoms, 16×16×16 k-mesh, 63 bands, k·p interpolation between the k-points, spin-polarised): 68 s on 4 vCPUs (AMD EPYC)."]}}